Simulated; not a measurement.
{"material": "amorphous SiO₂/largely crystalline HfO₂ with an oxide layer of 75% V and 25% Be", "family": "dipole layers between amorphous silica and largely crystalline hafnia", "design": {"dopant": "Be", "codopant": "V", "share": 75}, "added_cations_1e14_per_cm2": {"Be": 1.81, "V": 5.44}, "method": "Learned potentials made this structure. NEP89 quenched the two films, and PET-MAD relaxed them, and then, with every mass set to 25 u, melted the middle of the stack at 5000 K, held it at 3200 K for 4.5 ps, cooled it to 1400 K in 9 ps and then to 100 K, and relaxed it. r²SCAN at 500 eV (PAW, Γ point, dipole correction) then relaxed it for up to 12 steps, towards 0.12 eV/Å. Atoms tagged 0 stayed where the potentials put them, and those tagged 2 moved as one body. The undoped stacks' and crystalline oxides' values were calculated beforehand in the DFT code, with the same PAW files. A threshold shift is the vacuum step of a blank, which is the same stack with a layer of HfO₂, less this stack's.", "check_against_measurements": "This method missed its check: for six elements, differences between mean shifts were 0.32 V off, where 0.25 was allowed and predicting no change gives 0.44. That supports a large change's direction, and not its size. The other quantities are unchecked. No measured shift was compared for Be. No measured shift was compared for V.", "limits": "There is no silicon channel, gate metal or fixed charge, and the layer was put at the interface by hand. The potentials have no explicit long-range electrostatics. PET-MAD's energies favour large dipoles more than r²SCAN's do, so it probably exaggerates differences between layers. The slab's free faces can set its gap. The melt's height is fixed by an assumed volume for each oxide, which the added thickness mostly repeats.", "note": "This is one small glass. Its step scatters from glass to glass by 0.6 to 1.2 V, depending on the layer, so only the mean of many is a prediction. A state's shares are as the DFT code divides it among the atoms, and another division would give other shares.", "zero_of_the_shifts": "The blank only adds HfO₂ to HfO₂, which should shift nothing, yet its vacuum step lies 0.26 ± 0.05 V from that of the stack with no layer, for an unknown cause. So the zero of these shifts is unsure by about that much, and those from the blank were mostly more negative than the measured ones.", "threshold_shift_of_all_cells_V": {"mean": 0.0, "standard_error": 0.072, "cells": 127, "mean_from_the_stack_with_no_layer": 0.265}, "r2SCAN": {"vacuum_step_hafnia_less_silica_eV": -1.246, "slab_gap_eV": 2.304, "highest_filled_state_shares": {"Si": 0.0, "O": 0.95, "Hf": 0.04, "V": 0.0, "Be": 0.0}, "lowest_empty_state_shares": {"Si": 0.02, "O": 0.28, "Hf": 0.0, "V": 0.69, "Be": 0.0}, "threshold_shift_V": -0.896, "largest_force_left_eV_per_angstrom": 0.098, "dopants": {"Be": {"effective_coordination_number": 3.44, "oxygen_bond_angstrom": 1.585, "share_of_its_oxygens_on_Si": 0.14, "share_of_its_oxygens_on_Hf": 0.57}, "V": {"effective_coordination_number": 3.75, "oxygen_bond_angstrom": 1.707, "share_of_its_oxygens_on_Si": 0.43, "share_of_its_oxygens_on_Hf": 0.35}}, "Si_O_Si_bridges": 40, "oxygens_on_one_Si": 16, "O_O_bonds": 0}, "structure_from_the_learned_potentials": {"cell_angstrom": [10.5, 10.5, 29.0], "elements": "Si Si O O O Si O Si Si O O Si O O Si O O O O O O Si O O Si Si Si Si O O O Si O O O O Si O Si O O O O O Si O O O Si O O Si O Si O O Si O O O Si O Si O O O O O Si O Si O Hf O Hf O O O O O O O O O Hf Hf Hf Hf O O O O O O O Hf Hf Hf O O O O O Hf Hf O O O O Hf O Hf O O O Hf O Hf Hf O Hf O O Hf O O O O Hf Hf Hf O Hf O O O O O Hf O Hf O O O O O O V O O V O V V O O V O O Be O O O V Be O O O O", "tags": "1101001110111000010010110100001001100010000000110111110001011111001110111111111111212121212221121122212222212222121221221212122121211121211112221111111111111111111111111", "positions_angstrom": [[7.391, 4.944, 12.448], [5.782, 7.565, 9.436], [6.332, 1.3, 5.105], [0.227, 6.33, 11.655], [5.314, 8.679, 8.312], [4.929, 1.329, 5.959], [6.238, 0.384, 12.151], [7.022, 3.39, 10.048], [1.112, 0.082, 12.395], [9.841, 3.925, 6.832], [5.555, 2.7, 9.763], [9.375, 1.314, 14.537], [0.79, 3.731, 11.37], [1.359, 10.039, 5.352], [8.41, 9.022, 7.299], [3.289, 8.158, 5.532], [5.456, 6.79, 6.328], [7.061, 6.474, 12.791], [3.045, 9.826, 7.545], [9.927, 9.384, 6.87], [4.622, 6.573, 9.939], [8.284, 3.799, 7.294], [2.869, 2.705, 9.936], [0.09, 0.588, 13.632], [10.483, 0.13, 5.997], [8.125, 7.666, 13.031], [7.74, 1.018, 5.879], [6.879, 6.454, 7.023], [4.402, 2.863, 6.039], [0.426, 1.409, 6.867], [1.072, 1.185, 11.166], [3.821, 6.833, 6.311], [3.861, 0.31, 5.268], [3.857, 7.577, 15.502], [6.742, 4.148, 13.717], [8.003, 7.577, 6.694], [0.567, 2.962, 7.258], [3.082, 6.84, 7.789], [1.289, 2.595, 10.317], [7.867, 2.301, 6.866], [8.279, 9.181, 8.891], [9.19, 0.723, 5.126], [6.716, 6.516, 8.642], [3.444, 5.372, 5.685], [4.472, 10.071, 8.318], [1.948, 3.514, 6.684], [8.252, 1.536, 13.384], [4.204, 0.374, 9.683], [2.856, 9.693, 5.914], [9.5, 8.446, 16.56], [7.81, 2.313, 10.946], [3.453, 5.892, 9.031], [6.532, 8.419, 10.57], [7.69, 1.054, 11.947], [8.104, 3.951, 8.886], [0.556, 2.949, 8.876], [3.469, 4.04, 6.634], [0.982, 9.096, 11.623], [7.447, 10.14, 6.661], [9.268, 6.949, 13.991], [3.982, 6.413, 16.592], [2.496, 10.352, 13.283], [0.043, 4.827, 12.258], [6.711, 4.644, 11.024], [3.98, 4.497, 8.139], [5.157, 0.792, 7.492], [2.205, 6.221, 10.046], [8.502, 10.425, 11.128], [4.228, 1.883, 10.306], [7.414, 4.981, 6.598], [8.058, 9.006, 10.502], [8.777, 8.003, 11.57], [7.957, 6.384, 19.546], [6.555, 9.19, 16.284], [5.917, 8.936, 18.554], [2.421, 0.237, 20.171], [9.416, 7.737, 20.292], [7.776, 2.443, 18.11], [6.178, 5.324, 19.963], [0.476, 3.122, 18.251], [2.643, 5.549, 16.861], [9.414, 2.169, 20.278], [2.448, 9.514, 23.886], [5.676, 7.849, 20.22], [2.446, 2.83, 22.361], [7.684, 1.229, 19.718], [5.946, 8.079, 22.366], [9.278, 3.707, 17.303], [4.196, 6.676, 21.88], [6.007, 10.5, 19.935], [9.448, 9.51, 23.891], [7.696, 9.198, 22.074], [2.446, 1.454, 23.833], [7.422, 7.654, 18.213], [4.07, 4.752, 13.634], [4.198, 0.165, 23.458], [2.069, 9.345, 18.686], [6.161, 3.815, 18.585], [2.447, 6.704, 23.836], [0.697, 9.197, 22.071], [0.699, 6.677, 21.88], [5.0, 2.676, 15.203], [0.696, 3.948, 22.068], [5.946, 2.831, 22.361], [7.698, 0.163, 23.459], [2.444, 4.262, 23.887], [7.695, 6.678, 21.88], [4.043, 9.894, 18.444], [4.195, 1.426, 21.877], [7.697, 5.414, 23.46], [0.699, 1.426, 21.875], [9.447, 2.83, 22.36], [6.062, 2.551, 20.202], [5.948, 4.259, 23.89], [4.913, 1.983, 17.971], [4.196, 5.414, 23.462], [7.698, 1.426, 21.876], [2.929, 9.219, 14.996], [0.697, 5.413, 23.459], [9.447, 6.701, 23.834], [0.798, 1.583, 19.735], [4.197, 3.948, 22.073], [0.937, 7.685, 18.105], [9.447, 8.08, 22.365], [0.422, 0.038, 18.672], [4.2, 9.2, 22.069], [9.447, 1.45, 23.829], [7.933, 10.183, 18.336], [2.448, 8.08, 22.364], [4.227, 1.029, 19.778], [0.698, 0.165, 23.457], [1.742, 9.43, 16.568], [4.271, 6.263, 19.821], [2.26, 5.436, 19.766], [5.946, 9.508, 23.895], [5.188, 5.39, 16.042], [9.447, 4.26, 23.888], [2.615, 2.682, 19.904], [2.325, 4.112, 18.257], [4.482, 7.188, 17.984], [0.602, 6.688, 19.769], [5.948, 1.448, 23.828], [7.697, 3.948, 22.071], [5.944, 6.699, 23.836], [4.297, 4.516, 18.588], [7.44, 8.853, 13.814], [8.746, 0.245, 15.635], [5.232, 4.336, 14.602], [9.548, 2.602, 15.528], [4.175, 9.201, 11.582], [4.064, 1.884, 16.436], [9.721, 5.358, 19.194], [4.556, 10.42, 12.508], [8.26, 9.521, 16.737], [4.063, 1.584, 11.9], [2.466, 7.937, 20.204], [1.606, 7.359, 11.393], [2.525, 7.176, 12.66], [4.874, 9.664, 14.135], [6.26, 9.181, 14.705], [8.961, 4.557, 12.381], [7.652, 4.908, 17.836], [2.638, 2.676, 16.716], [0.029, 6.17, 14.867], [0.623, 8.252, 16.658], [9.992, 5.344, 16.233], [3.763, 0.34, 15.964], [1.08, 7.43, 15.263], [0.669, 4.946, 13.774]]}, "structure_after_r2SCAN": {"cell_angstrom": [10.5, 10.5, 29.0], "elements": "Si Si O O O Si O Si Si O O Si O O Si O O O O O O Si O O Si Si Si Si O O O Si O O O O Si O Si O O O O O Si O O O Si O O Si O Si O O Si O O O Si O Si O O O O O Si O Si O Hf O Hf O O O O O O O O O Hf Hf Hf Hf O O O O O O O Hf Hf Hf O O O O O Hf Hf O O O O Hf O Hf O O O Hf O Hf Hf O Hf O O Hf O O O O Hf Hf Hf O Hf O O O O O Hf O Hf O O O O O O V O O V O V V O O V O O Be O O O V Be O O O O", "tags": "1101001110111000010010110100001001100010000000110111110001011111001110111111111111212121212221121122212222212222121221221212122121211121211112221111111111111111111111111", "positions_angstrom": [[7.432, 4.877, 12.261], [5.806, 7.578, 9.442], [6.332, 1.3, 5.105], [0.474, 6.276, 11.848], [5.314, 8.679, 8.312], [4.929, 1.329, 5.959], [6.373, 0.313, 12.167], [7.031, 3.293, 9.986], [1.316, -0.015, 12.255], [9.841, 3.925, 6.832], [5.6, 2.581, 9.646], [9.605, 1.107, 14.394], [0.906, 3.674, 11.288], [1.359, 10.039, 5.352], [8.41, 9.022, 7.299], [3.289, 8.158, 5.532], [5.456, 6.79, 6.328], [7.073, 6.39, 12.638], [3.045, 9.826, 7.545], [9.927, 9.384, 6.87], [4.637, 6.59, 9.935], [8.284, 3.799, 7.294], [2.945, 2.705, 9.895], [0.29, 0.398, 13.472], [10.483, 0.13, 5.997], [8.234, 7.486, 12.917], [7.74, 1.018, 5.879], [6.879, 6.454, 7.023], [4.402, 2.863, 6.039], [0.426, 1.409, 6.867], [1.21, 1.102, 11.049], [3.821, 6.833, 6.311], [3.861, 0.31, 5.268], [4.139, 7.058, 15.194], [7.01, 3.962, 13.538], [8.003, 7.577, 6.694], [0.567, 2.962, 7.258], [3.082, 6.84, 7.789], [1.373, 2.539, 10.244], [7.867, 2.301, 6.866], [8.279, 9.181, 8.891], [9.19, 0.723, 5.126], [6.716, 6.516, 8.642], [3.444, 5.372, 5.685], [4.472, 10.071, 8.318], [1.948, 3.514, 6.684], [8.483, 1.47, 13.278], [4.131, 0.362, 9.649], [2.856, 9.693, 5.914], [9.808, 8.087, 16.191], [7.842, 2.212, 10.867], [3.494, 5.887, 9.017], [6.612, 8.373, 10.581], [7.816, 0.973, 11.902], [8.104, 3.951, 8.886], [0.556, 2.949, 8.876], [3.469, 4.04, 6.634], [1.128, 9.002, 11.448], [7.447, 10.14, 6.661], [9.267, 6.64, 13.883], [4.191, 5.877, 16.27], [2.7, 10.191, 13.107], [0.079, 4.708, 12.144], [6.6, 4.521, 10.942], [3.98, 4.497, 8.139], [5.157, 0.792, 7.492], [2.26, 6.176, 10.073], [8.637, 10.314, 11.137], [4.275, 1.849, 10.276], [7.414, 4.981, 6.598], [8.147, 8.923, 10.491], [8.905, 7.841, 11.455], [8.148, 5.895, 19.22], [6.76, 8.912, 16.119], [6.103, 8.32, 18.161], [2.737, -0.358, 19.865], [9.702, 7.14, 19.958], [8.054, 2.0, 17.849], [6.414, 4.734, 19.702], [0.792, 2.6, 17.979], [2.834, 5.068, 16.563], [9.736, 1.606, 19.938], [2.758, 8.886, 23.541], [6.007, 7.226, 19.865], [2.756, 2.202, 22.016], [7.991, 0.704, 19.388], [6.256, 7.45, 22.022], [9.535, 3.331, 17.2], [4.507, 6.047, 21.536], [6.353, 9.914, 19.439], [9.758, 8.882, 23.546], [8.006, 8.569, 21.729], [2.756, 0.826, 23.488], [7.76, 7.241, 17.881], [4.286, 4.222, 13.326], [4.509, -0.464, 23.113], [2.362, 8.774, 18.363], [6.401, 3.288, 18.3], [2.757, 6.076, 23.491], [1.007, 8.569, 21.726], [1.01, 6.048, 21.535], [5.335, 2.07, 14.758], [1.006, 3.319, 21.723], [6.257, 2.202, 22.016], [8.008, -0.465, 23.114], [2.754, 3.634, 23.542], [8.005, 6.049, 21.535], [4.297, 9.358, 18.073], [4.506, 0.798, 21.532], [8.007, 4.786, 23.115], [1.009, 0.797, 21.53], [9.757, 2.201, 22.016], [6.308, 1.944, 19.874], [6.258, 3.63, 23.545], [5.17, 1.466, 17.596], [4.506, 4.786, 23.117], [8.008, 0.797, 21.531], [3.134, 8.629, 14.601], [1.008, 4.785, 23.114], [9.757, 6.072, 23.489], [1.125, 1.019, 19.392], [4.507, 3.32, 21.728], [1.156, 7.154, 17.799], [9.757, 7.451, 22.02], [0.78, -0.487, 18.293], [4.51, 8.572, 21.724], [9.757, 0.821, 23.484], [8.561, 9.783, 18.02], [2.758, 7.452, 22.019], [4.526, 0.457, 19.411], [1.008, -0.464, 23.112], [2.07, 8.854, 16.257], [4.497, 5.683, 19.498], [2.499, 4.821, 19.416], [6.256, 8.88, 23.55], [5.349, 4.786, 15.764], [9.758, 3.632, 23.543], [2.974, 2.072, 19.496], [2.62, 3.526, 17.877], [4.737, 6.636, 17.656], [0.865, 6.083, 19.421], [6.258, 0.82, 23.483], [8.008, 3.32, 21.726], [6.254, 6.071, 23.491], [4.559, 4.005, 18.243], [7.665, 8.724, 13.704], [8.978, -0.033, 15.404], [5.44, 3.797, 14.303], [9.847, 2.34, 15.403], [4.341, 9.199, 11.359], [4.347, 1.37, 16.038], [9.933, 4.76, 18.896], [4.68, 10.31, 12.421], [8.57, 9.159, 16.445], [4.2, 1.523, 11.86], [2.794, 7.307, 19.855], [1.762, 7.316, 11.411], [2.762, 7.365, 12.686], [5.05, 9.238, 13.881], [6.43, 8.945, 14.561], [8.996, 4.6, 11.935], [7.826, 4.483, 17.569], [2.962, 2.272, 16.23], [0.038, 5.838, 14.751], [0.895, 7.784, 16.374], [10.13, 5.059, 16.162], [3.913, -0.148, 15.647], [1.28, 6.954, 14.96], [0.506, 4.519, 13.704]]}, "run_times": ["melt and quench of 2 cells with the learned potential PET-MAD, 64 runs (169 atoms): 3,076 to 5,686 s each on 4 vCPUs (AMD EPYC, Intel Xeon).", "r²SCAN relaxation, 127 runs (169 atoms): 107 to 1,197 s each on 16 vCPUs (AMD EPYC, Intel Xeon).", "HSE06 single point, 4 runs (169 atoms): 589 to 665 s each on 16 vCPUs (AMD EPYC)."]}